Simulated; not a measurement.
{"formula": "Ac2AgSbO6", "space_group": "C2/m", "property": "spin–orbit splittings at the band edges", "method": {"name": "r²SCAN with spin–orbit coupling", "program": "dft", "known_error": "In our tests on 11 semiconductors with no atom heavier than tellurium, r²SCAN's split-off energies were typically 5% under the measured ones (in Carrier and Wei, arXiv:cond-mat/0403409), while its gaps are usually too narrow, and its spin splittings have had only one test against measurement (Sakano et al., arXiv:1205.3005)."}, "notes": ["The bands, and so the gap, were made self-consistent with spin–orbit coupling, with no atom moved.", "The crystal has an inversion, which with time reversal keeps every level twofold, so no band's spins are split.", "Coordinates of k are in the reciprocal axes of the conventional cell.", "The remaining notes are on the crystal's structure and ground state.", "r²SCAN puts Cu's and Ag's filled d levels too high, so such a compound's gap is typically 0.8 to 1.5 eV too narrow, and can close."], "values": {"r²SCAN_gap_without_the_coupling_eV": 1.75, "r²SCAN_gap_with_the_coupling_eV": 1.74, "valence_top_at": "zone-boundary point k = (1, 0, 0)", "conduction_bottom_at": "Γ", "valence_spin_splitting_meV": 0, "valence_spin_splitting_coefficient_α_eV_Å": 0, "conduction_spin_splitting_meV": 0, "conduction_spin_splitting_coefficient_α_eV_Å": 0}, "structure": {"cell": {"a": 10.304, "b": 5.773, "c": 6.035, "beta": 122.08}, "sites": [["Ag", "2a", 0, 0, 0], ["Ac", "4i", 0.2466, 0, 0.7329], ["Sb", "2d", 0, 0.5, 0.5], ["O", "4i", 0.29, 0, 0.1778], ["O", "8j", 0.0706, 0.2608, 0.3504]], "relaxed_in": "r²SCAN", "starting_structure": "a calculated one from the Open Quantum Materials Database"}, "ground_state": {"method": "r²SCAN", "program": "dft", "energy_above_hull_meV_per_atom": 35, "magnetic_order": "none"}, "notes_on_the_results": {"notes": ["Without the coupling, neither edge is a threefold level that lies clear of the other bands, so no split-off energy is given."]}, "run_times": {"this_property": ["r²SCAN+SOC single point with band energies (10 atoms, 4×4×4 k-mesh, with a search for the band edges over many further k-points): 1.9 min on 16 vCPUs (Intel Xeon)."]}}